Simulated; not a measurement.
{"formula": "BaSrCu2Se2F2", "space_group": "P4mm", "property": "Seebeck coefficient against doping and temperature", "of": {"carriers": "electrons"}, "method": {"name": "Boltzmann equation at a constant relaxation time, on r²SCAN's bands with spin–orbit coupling", "program": "The DFT code and BoltzTraP2 26.3.1", "known_error": "In our only tests with gaps over 1 eV in r²SCAN, on three oxides and TiCoSb, whose gaps reach 2.2 eV, it fell short of all 14 measured coefficients, typically by a third. Our checks add no k-points between the lines that a note describes, so a value can occasionally be off by several times what they show, above all where many bands cross near an edge, as in a supercell."}, "notes": ["Each mass is that of one parabolic band with as many electrons and the same conductivity or Seebeck coefficient.", "The values without an axis are for grains of all orientations side by side.", "While one sign of carrier conducts, the coefficient depends on how the relaxation time changes with energy, and not on its length. The second set of values has scattering in proportion to the density of states, which in doped crystals missed measurements by more, nearly always falling short, and sometimes had the wrong sign.", "Doping only moves the Fermi level in the static crystal's bands, which is crude at 10²¹ per cm³. Phonon drag and polarons are left out, and whether the crystal can be so doped or so heated isn't calculated.", "The remaining notes are on the crystal's structure and ground state.", "r²SCAN puts Cu's and Ag's filled d levels too high, so such a compound's gap is typically 0.6 to 1.1 eV too narrow, and can close."], "structure": {"cell": {"a": 4.134, "c": 9.022}, "sites": [["Ba", "1a", 0, 0, 0], ["Sr", "1b", 0.5, 0.5, 0.3323], ["Cu", "2c", 0.5, 0, 0.659], ["Se", "1a", 0, 0, 0.501], ["Se", "1b", 0.5, 0.5, 0.8199], ["F", "2c", 0.5, 0, 0.1803]], "relaxed_in": "r²SCAN", "starting_structure": "a calculated one from the Open Quantum Materials Database"}, "values": {"net_doping_per_cm3": [1e+18, 1e+19, 1e+20, 1e+21], "seebeck_coefficient_microvolt_per_K": {"300 K": [-359, -180, -88, -20], "600 K": [-494, -304, -151, -41], "900 K": [-571, -376, -198, -66]}, "seebeck_coefficient_with_scattering_by_density_of_states_microvolt_per_K": {"300 K": [-296, -113, -22, -1], "600 K": [-391, -199, -64, -6], "900 K": [-463, -269, -108, -13]}, "seebeck_coefficient_by_axis_microvolt_per_K": {"a": {"300 K": [-360, -183, -93, -21], "600 K": [-501, -312, -158, -44], "900 K": [-579, -384, -205, -70]}, "c": {"300 K": [-355, -172, -63, -6], "600 K": [-463, -272, -118, -12], "900 K": [-531, -336, -161, -24]}}, "conductivity_over_relaxation_time_1e18_per_ohm_m_s": {"300 K": [0.086, 0.84, 6.9, 46], "600 K": [0.075, 0.74, 6.5, 45], "900 K": [0.066, 0.65, 6.1, 43]}, "conductivity_over_relaxation_time_by_axis_1e18_per_ohm_m_s": {"a": {"300 K": [0.099, 0.97, 8.6, 62], "600 K": [0.09, 0.89, 8.2, 61], "900 K": [0.082, 0.82, 7.8, 59]}, "c": {"300 K": [0.06, 0.58, 3.6, 13], "600 K": [0.046, 0.44, 3.2, 12], "900 K": [0.034, 0.33, 2.7, 11]}}, "undoped_seebeck_coefficient_microvolt_per_K": {"900 K": -595}, "undoped_seebeck_coefficient_with_scattering_by_density_of_states_microvolt_per_K": {"900 K": -950}, "undoped_seebeck_coefficient_by_axis_microvolt_per_K": {"a": {"900 K": -520}, "c": {"900 K": -1076}}, "undoped_conductivity_over_relaxation_time_1e18_per_ohm_m_s": {"900 K": 0.00014}, "undoped_conductivity_over_relaxation_time_by_axis_1e18_per_ohm_m_s": {"a": {"900 K": 0.00018}, "c": {"900 K": 5.6e-05}}, "undoped_carriers_of_each_sign_per_cm3": {"900 K": 1600000000000000.0}, "fermi_level_above_the_conduction_band_bottom_eV": {"300 K": [-0.04, 0.04, 0.17, 0.49], "600 K": [-0.15, -0.02, 0.14, 0.48], "900 K": [-0.29, -0.11, 0.1, 0.46]}, "conductivity_mass_in_electron_masses": {"300 K": [0.33, 0.34, 0.41, 0.61], "600 K": [0.38, 0.38, 0.43, 0.63], "900 K": [0.43, 0.43, 0.46, 0.66]}, "seebeck_mass_in_electron_masses": {"300 K": [0.35, 0.38, 0.67, 0.65], "600 K": [0.5, 0.52, 0.67, 0.69], "900 K": [0.61, 0.62, 0.68, 0.75]}, "highest_power_factor_over_relaxation_time_1e10_W_per_m_K2_s": {"300 K": 5.5, "600 K": 16, "900 K": 27}, "doping_at_that_power_factor_per_cm3": {"300 K": 1e+20, "600 K": 2e+20, "900 K": 2e+20}, "seebeck_coefficient_at_that_power_factor_microvolt_per_K": {"300 K": -76, "600 K": -122, "900 K": -142}, "with_a_coefficient_of_at_least_100_microvolt_per_K": {"highest_power_factor_over_relaxation_time_1e10_W_per_m_K2_s": {"300 K": 4.8}, "doping_at_that_power_factor_per_cm3": {"300 K": 7e+19}, "seebeck_coefficient_at_that_power_factor_microvolt_per_K": {"300 K": -101}}, "gap_of_these_bands_eV": 1.76}, "ground_state": {"method": "r²SCAN", "program": "dft", "energy_above_hull_meV_per_atom": 6, "magnetic_order": "none"}, "notes_on_the_results": {"notes": ["The bands have a gap of 1.76 eV, against a gap of 1.81 eV without spin–orbit coupling.", "Within 0.3 eV of their bottom, the conduction bands have minima at Γ (one valley) and at Γ (one valley, 0.11 eV higher).", "The sums count the calculated bands' states within 1.2 eV of the band edges, with BoltzTraP2's limit on the Fermi function's argument (fd._FD_XMAX) set to 60. For the second set, our script finds the mean squared velocity at each energy in bins of 0.005 meV, on up to eight randomly shifted k-meshes.", "BoltzTraP2 interpolated the bands from 425 k-points that symmetry leaves distinct, and misses further points near the edges by about 1 meV. The crystal's lattice planes lie up to 9.0 Å apart, so each k-point near a band edge was put on a line of 16 across the zone, at right angles to those planes. As a check, the sums were repeated with lines of half as many, and with a Fourier series that is smoother from one line to the next, each time with other random shifts. That changes the given tables of Seebeck coefficients and conductivities by 1% or less, with a coefficient's size taken as at least 86 μV/K and at most 500.", "The undoped values hang on the gap, and the coefficient above all on the assumption that electrons and holes have the same relaxation time. At 900 K they hold only for a perfect crystal, since a real one's defects can outnumber so few carriers. At 300 and 600 K so few carriers cross the gap that they aren't given.", "The highest power factor is sought among the dopings of 10¹⁷ to 10²¹ per cm³ that give the coefficient the carriers' own sign, and leave the Fermi level within 0.5 eV of the gap. At 300 K its coefficient is under 100 μV/K in size, so the carriers' own conduction of heat would leave a poor thermoelectric."]}, "run_times": {"this_property": ["r²SCAN+SOC single point with band energies, 3 runs (8 atoms, 64 k-points): from 7 s (bands at 40 k-points) to 22 s (bands at 62 k-points) on 16 vCPUs, summing to 38 s.", "r²SCAN+SOC single point with band energies, 2 runs (8 atoms, 64 k-points, bands at 151 k-points): 1.7 to 2.9 min each on 4 vCPUs (Intel Xeon).", "BoltzTraP2, band interpolation and Boltzmann transport, 3 runs (8 atoms, 16 bands): from 18 s (233 irreducible k-points) to 22 s (425 irreducible k-points) on 4 vCPUs (AMD EPYC), summing to 60 s.", "BoltzTraP2, band interpolation and search for valleys (8 atoms, 16 bands, 129 irreducible k-points): 3 s on 4 vCPUs (AMD EPYC).", "Together these used 33 vCPU-minutes."]}}